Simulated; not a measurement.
{"material": "amorphous SiO₂/largely crystalline HfO₂ with an oxide layer of 75% Y and 25% Tl", "family": "dipole layers between amorphous silica and largely crystalline hafnia", "design": {"dopant": "Tl", "codopant": "Y", "share": 75}, "added_cations_1e14_per_cm2": {"Tl": 1.81, "Y": 5.44}, "method": "Learned potentials made this structure. NEP89 quenched the two films, and PET-MAD relaxed them, and then, with every mass set to 25 u, melted the middle of the stack at 5000 K, held it at 3200 K for 4.5 ps, cooled it to 1400 K in 9 ps and then to 100 K, and relaxed it. r²SCAN at 500 eV (PAW, Γ point, dipole correction) then relaxed it for up to 12 steps, towards 0.12 eV/Å. Atoms tagged 0 stayed where the potentials put them, and those tagged 2 moved as one body. The undoped stacks' and crystalline oxides' values were calculated beforehand in the DFT code, with the same PAW files. A threshold shift is the vacuum step of a blank, which is the same stack with a layer of HfO₂, less this stack's.", "check_against_measurements": "This method missed its check: for six elements, differences between mean shifts were 0.32 V off, where 0.25 was allowed and predicting no change gives 0.44. That supports a large change's direction, and not its size. The other quantities are unchecked. No measured shift was compared for Tl. Measured with Y alone, in other stacks: −0.14 V for 0.1 nm of its oxide, and −0.22 V for 0.7 nm (Zheng et al., IEEE Transactions on Electron Devices, 2022).", "limits": "There is no silicon channel, gate metal or fixed charge, and the layer was put at the interface by hand. The potentials have no explicit long-range electrostatics. PET-MAD's energies favour large dipoles more than r²SCAN's do, so it probably exaggerates differences between layers. The slab's free faces can set its gap. The melt's height is fixed by an assumed volume for each oxide, which the added thickness mostly repeats.", "note": "This is one small glass. Its step scatters from glass to glass by 0.6 to 1.2 V, depending on the layer, so only the mean of many is a prediction. A state's shares are as the DFT code divides it among the atoms, and another division would give other shares.", "zero_of_the_shifts": "The blank only adds HfO₂ to HfO₂, which should shift nothing, yet its vacuum step lies 0.26 ± 0.05 V from that of the stack with no layer, for an unknown cause. So the zero of these shifts is unsure by about that much, and those from the blank were mostly more negative than the measured ones.", "threshold_shift_of_all_cells_V": {"mean": -0.614, "standard_error": 0.071, "cells": 126, "mean_from_the_stack_with_no_layer": -0.345}, "r2SCAN": {"vacuum_step_hafnia_less_silica_eV": -1.439, "slab_gap_eV": 4.153, "highest_filled_state_shares": {"O": 0.93, "Si": 0.02, "Hf": 0.01, "Y": 0.02, "Tl": 0.02}, "lowest_empty_state_shares": {"O": 0.4, "Si": 0.0, "Hf": 0.53, "Y": 0.01, "Tl": 0.06}, "threshold_shift_V": 0.523, "largest_force_left_eV_per_angstrom": 0.118, "dopants": {"Tl": {"effective_coordination_number": 4.96, "oxygen_bond_angstrom": 2.802, "share_of_its_oxygens_on_Si": 0.5, "share_of_its_oxygens_on_Hf": 0.7}, "Y": {"effective_coordination_number": 5.09, "oxygen_bond_angstrom": 2.235, "share_of_its_oxygens_on_Si": 0.57, "share_of_its_oxygens_on_Hf": 0.57}}, "Si_O_Si_bridges": 40, "oxygens_on_one_Si": 16, "O_O_bonds": 0}, "structure_from_the_learned_potentials": {"cell_angstrom": [10.5, 10.5, 30.0], "elements": "O O O O O O O O O O Si O O Si O Si O Si Si Si O O Si O Si Si O O O O O O O O O Si Si Si Si O O O O Si Si Si Si O O O O O O Si O Si Si Si O Si Si O O O Si O O O O O O O O O Hf O O Hf O O O O Hf Hf O Hf Hf O O O O O O O Hf Hf Hf O O O Hf O O O O Hf O O O O O Hf Hf O O O O Hf O O O Hf Hf O O Hf Hf O O O Hf O Hf O O Hf Hf O Hf O Hf O O O Y O O O Y Y O O Tl Y Tl O O O Y Y O O", "tags": "111111010110011001101100110001111110100000001100101011010100010101000000212212122222111121121111122112211112221212222211212122112222211111212211111111111111111111", "positions_angstrom": [[4.969, 4.751, 13.694], [1.06, 8.243, 12.028], [8.649, 9.761, 10.995], [0.482, 0.223, 11.143], [9.875, 4.405, 11.437], [2.647, 6.659, 17.238], [4.453, 9.65, 7.209], [0.802, 3.277, 13.126], [8.537, 1.467, 6.761], [9.233, 6.865, 11.253], [4.284, 5.714, 12.612], [7.376, 3.233, 5.448], [0.946, 4.693, 7.45], [4.9, 3.608, 17.48], [5.494, 0.41, 11.105], [6.876, 3.673, 9.371], [5.668, 2.308, 6.973], [4.151, 0.456, 12.066], [1.418, 6.486, 16.157], [7.638, 4.477, 6.489], [7.544, 4.748, 10.399], [6.996, 2.112, 9.836], [7.037, 1.801, 6.233], [3.736, 7.984, 9.268], [1.431, 9.857, 12.166], [9.938, 10.154, 10.032], [4.227, 7.091, 6.862], [0.634, 2.072, 7.041], [2.06, 8.692, 7.343], [9.388, 8.493, 13.288], [2.815, 4.953, 12.478], [4.587, 5.89, 11.0], [8.664, 0.503, 13.454], [0.046, 5.732, 16.829], [1.077, 7.946, 15.602], [10.15, 5.696, 7.473], [10.229, 7.39, 12.46], [1.544, 3.213, 7.779], [5.978, 0.838, 9.62], [6.539, 0.26, 5.856], [0.088, 8.867, 9.175], [5.784, 6.479, 8.838], [7.687, 3.846, 7.987], [4.573, 2.698, 8.099], [5.452, 8.568, 12.599], [4.912, 7.144, 10.038], [0.469, 8.68, 7.593], [9.09, 5.178, 6.348], [5.586, 8.261, 10.996], [5.279, 3.87, 9.013], [6.976, 8.896, 13.028], [10.352, 9.984, 6.817], [1.277, 10.484, 13.654], [8.386, 9.652, 12.653], [9.738, 0.863, 8.948], [10.164, 4.468, 13.092], [5.798, 6.813, 7.231], [9.03, 5.445, 10.479], [4.536, 1.378, 9.054], [9.944, 0.983, 7.347], [3.575, 8.362, 7.679], [4.638, 7.265, 13.182], [6.461, 5.6, 6.402], [3.52, 3.608, 16.672], [6.073, 9.755, 7.072], [3.627, 1.946, 12.476], [9.519, 5.755, 8.966], [6.605, 8.215, 6.92], [3.15, 3.108, 7.438], [6.627, 10.364, 8.488], [1.504, 2.949, 9.366], [10.481, 7.232, 7.076], [4.81, 1.158, 22.735], [1.527, 4.796, 18.861], [1.308, 7.879, 24.125], [1.306, 9.133, 22.541], [3.091, 2.5, 20.425], [6.557, 5.295, 23.024], [8.254, 10.365, 18.817], [1.31, 6.408, 22.737], [6.556, 3.92, 24.494], [8.304, 9.135, 22.542], [10.058, 5.296, 23.024], [4.81, 2.628, 24.126], [4.82, 7.37, 18.898], [1.313, 3.496, 20.387], [9.928, 1.34, 18.266], [8.218, 4.863, 18.81], [8.307, 6.411, 22.734], [7.003, 6.378, 17.1], [8.523, 7.535, 19.188], [1.311, 3.882, 22.545], [1.183, 10.388, 18.865], [6.611, 10.358, 20.903], [1.3, 3.711, 16.876], [1.405, 9.141, 20.43], [3.04, 0.906, 18.82], [3.06, 1.48, 24.552], [3.057, 3.921, 24.503], [8.075, 2.3, 18.661], [8.315, 3.573, 20.361], [10.053, 1.482, 24.552], [3.06, 6.732, 24.552], [6.56, 7.847, 20.629], [0.044, 6.049, 13.327], [6.692, 6.39, 19.112], [1.427, 2.316, 18.417], [6.557, 9.172, 24.5], [8.308, 1.163, 22.726], [4.808, 6.41, 22.733], [4.907, 2.323, 18.562], [10.055, 0.045, 23.025], [4.78, 3.666, 20.464], [6.556, 6.729, 24.551], [10.058, 6.731, 24.55], [4.814, 9.134, 22.54], [4.805, 3.883, 22.543], [3.057, 0.046, 23.024], [1.142, 7.495, 19.346], [6.498, 2.497, 20.664], [1.307, 1.158, 22.741], [2.987, 6.419, 19.234], [4.809, 7.879, 24.124], [10.047, 9.857, 20.938], [3.058, 9.172, 24.493], [8.308, 2.629, 24.121], [6.559, 1.051, 19.241], [6.518, 5.054, 20.81], [8.308, 3.887, 22.539], [6.562, 1.478, 24.549], [8.307, 7.88, 24.126], [10.056, 3.923, 24.496], [6.56, 0.043, 23.024], [3.165, 5.062, 20.862], [4.859, 4.804, 18.673], [8.237, 9.089, 20.402], [4.828, 8.879, 20.413], [3.116, 7.842, 20.696], [1.308, 2.631, 24.129], [4.643, 9.876, 13.202], [3.059, 5.293, 23.029], [10.053, 9.173, 24.497], [10.064, 4.919, 20.872], [6.212, 3.565, 16.588], [1.622, 10.08, 15.831], [10.076, 2.412, 20.224], [9.117, 3.966, 14.233], [3.185, 0.31, 16.995], [10.067, 1.8, 14.562], [10.103, 6.089, 18.988], [3.064, 10.349, 20.784], [10.148, 0.388, 16.449], [4.96, 7.647, 16.171], [2.066, 3.186, 11.33], [8.73, 8.588, 16.075], [1.876, 5.141, 15.314], [2.877, 10.141, 11.457], [1.564, 2.318, 15.469], [3.204, 3.585, 14.343], [8.097, 4.533, 16.492], [9.857, 3.002, 16.888], [4.93, 10.288, 18.962]]}, "structure_after_r2SCAN": {"cell_angstrom": [10.5, 10.5, 30.0], "elements": "O O O O O O O O O O Si O O Si O Si O Si Si Si O O Si O Si Si O O O O O O O O O Si Si Si Si O O O O Si Si Si Si O O O O O O Si O Si Si Si O Si Si O O O Si O O O O O O O O O Hf O O Hf O O O O Hf Hf O Hf Hf O O O O O O O Hf Hf Hf O O O Hf O O O O Hf O O O O O Hf Hf O O O O Hf O O O Hf Hf O O Hf Hf O O O Hf O Hf O O Hf Hf O Hf O Hf O O O Y O O O Y Y O O Tl Y Tl O O O Y Y O O", "tags": "111111010110011001101100110001111110100000001100101011010100010101000000212212122222111121121111122112211112221212222211212122112222211111212211111111111111111111", "positions_angstrom": [[5.67, 4.428, 13.153], [1.196, 8.026, 11.773], [8.818, 9.706, 11.07], [0.708, 0.119, 11.025], [9.759, 4.237, 11.316], [3.556, 6.255, 16.995], [4.453, 9.65, 7.209], [0.907, 2.971, 12.742], [8.537, 1.467, 6.761], [9.26, 6.757, 11.255], [4.619, 5.41, 12.447], [7.376, 3.233, 5.448], [0.946, 4.693, 7.45], [5.718, 2.999, 17.176], [5.661, 0.195, 11.046], [6.876, 3.673, 9.371], [5.668, 2.308, 6.973], [4.348, 0.109, 11.999], [2.372, 6.019, 15.878], [7.638, 4.477, 6.489], [7.473, 4.792, 10.373], [6.973, 2.119, 9.857], [7.037, 1.801, 6.233], [3.736, 7.984, 9.268], [1.634, 9.607, 11.921], [10.004, 10.154, 10.024], [4.227, 7.091, 6.862], [0.634, 2.072, 7.041], [2.06, 8.692, 7.343], [9.651, 8.251, 13.267], [3.28, 4.442, 12.492], [4.437, 5.862, 10.884], [8.979, 0.243, 13.565], [1.008, 5.241, 16.512], [2.012, 7.458, 15.266], [10.15, 5.696, 7.473], [10.416, 7.164, 12.336], [1.544, 3.213, 7.779], [5.978, 0.838, 9.62], [6.539, 0.26, 5.856], [0.088, 8.867, 9.175], [5.784, 6.479, 8.838], [7.687, 3.846, 7.987], [4.573, 2.698, 8.099], [5.689, 8.267, 12.616], [4.895, 7.119, 10.01], [0.469, 8.68, 7.593], [9.09, 5.178, 6.348], [5.711, 8.097, 11.001], [5.279, 3.87, 9.013], [7.188, 8.697, 13.031], [10.352, 9.984, 6.817], [1.585, 10.167, 13.427], [8.622, 9.449, 12.715], [9.738, 0.863, 8.948], [10.338, 4.199, 12.855], [5.798, 6.813, 7.231], [8.999, 5.377, 10.447], [4.536, 1.378, 9.054], [9.944, 0.983, 7.347], [3.575, 8.362, 7.679], [4.961, 6.913, 13.18], [6.461, 5.6, 6.402], [4.286, 2.975, 16.476], [6.073, 9.755, 7.072], [3.922, 1.594, 12.448], [9.519, 5.755, 8.966], [6.605, 8.215, 6.92], [3.15, 3.108, 7.438], [6.627, 10.364, 8.488], [1.504, 2.949, 9.366], [10.481, 7.232, 7.076], [5.736, 0.46, 22.387], [2.432, 4.189, 18.526], [2.234, 7.181, 23.777], [2.231, 8.435, 22.194], [3.979, 1.854, 20.008], [7.483, 4.597, 22.676], [9.165, 9.765, 18.473], [2.236, 5.71, 22.389], [7.482, 3.222, 24.147], [9.23, 8.437, 22.194], [10.983, 4.598, 22.677], [5.736, 1.93, 23.778], [5.727, 6.742, 18.613], [2.197, 2.854, 20.015], [10.773, 0.799, 17.896], [9.098, 4.26, 18.511], [9.233, 5.713, 22.387], [7.819, 5.812, 16.839], [9.443, 6.913, 18.884], [2.237, 3.184, 22.197], [2.166, 9.718, 18.482], [7.509, 9.713, 20.539], [2.133, 3.199, 16.507], [2.33, 8.516, 20.089], [3.919, 0.289, 18.421], [3.985, 0.782, 24.204], [3.983, 3.223, 24.155], [8.908, 1.721, 18.26], [9.192, 2.933, 20.023], [10.979, 0.784, 24.204], [3.986, 6.034, 24.205], [7.48, 7.231, 20.316], [0.349, 5.773, 13.075], [7.596, 5.779, 18.84], [2.24, 1.715, 18.041], [7.483, 8.474, 24.152], [9.234, 0.465, 22.378], [5.734, 5.712, 22.385], [5.839, 1.707, 18.215], [10.981, -0.653, 22.678], [5.68, 3.002, 20.126], [7.482, 6.031, 24.204], [10.984, 6.033, 24.203], [5.74, 8.436, 22.192], [5.731, 3.185, 22.196], [3.983, -0.652, 22.677], [2.01, 6.827, 19.13], [7.401, 1.829, 20.326], [2.233, 0.46, 22.394], [3.881, 5.796, 18.944], [5.735, 7.181, 23.776], [10.973, 9.246, 20.587], [3.984, 8.474, 24.146], [9.234, 1.931, 23.773], [7.449, 0.412, 18.878], [7.42, 4.386, 20.488], [9.234, 3.189, 22.191], [7.488, 0.78, 24.201], [9.233, 7.182, 23.778], [10.982, 3.225, 24.148], [7.486, -0.655, 22.676], [4.076, 4.39, 20.535], [5.738, 4.179, 18.363], [9.161, 8.476, 20.057], [5.733, 8.259, 20.068], [4.031, 7.212, 20.383], [2.234, 1.933, 23.781], [4.77, 9.537, 13.167], [3.984, 4.595, 22.681], [10.979, 8.475, 24.149], [10.98, 4.246, 20.527], [6.889, 3.009, 16.114], [2.484, 9.612, 15.407], [10.936, 1.773, 19.867], [9.471, 3.714, 14.125], [4.067, -0.132, 16.552], [10.71, 1.401, 14.33], [10.996, 5.454, 18.65], [4.005, 9.704, 20.452], [11.036, -0.127, 16.131], [5.867, 7.348, 16.076], [2.412, 2.86, 11.246], [9.724, 7.99, 16.017], [2.906, 4.684, 15.098], [3.103, 9.873, 11.268], [2.334, 1.95, 14.99], [4.242, 3.104, 14.155], [8.8, 3.951, 16.207], [10.675, 2.49, 16.541], [5.814, 9.656, 18.571]]}, "run_times": ["melt and quench of 2 cells with the learned potential PET-MAD, 64 runs (162 atoms): 1,993 to 5,493 s each on 4 vCPUs (AMD EPYC, Intel Xeon).", "r²SCAN relaxation, 126 runs (162 atoms): 98 to 1,571 s each on 16 vCPUs (AMD EPYC, Intel Xeon).", "HSE06 single point, 3 runs (162 atoms): 834 to 1,563 s each on 16 vCPUs (Intel Xeon)."]}